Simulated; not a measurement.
{"formula": "EuCrAmSnO6", "space_group": "F-43m", "property": "Bader charges", "method": {"name": "r²SCAN+U (U = 1 eV on Cr), with Bader's analysis of the density", "program": "our DFT code", "known_error": "In our tests on over 100 crystals, our DFT code's and VASP's mean charges of an element differed by 0.01 e in the median, and by about 0.3 e at most, in perchlorates, where our DFT code's match a calculation with all the electrons."}, "notes": ["A Bader charge is not an oxidation state: in a salt it's usually smaller, and in an alloy it also counts how the atoms share the space.", "Our own script averages the atoms' charges, and gives any maximum of the density on a bond between two like atoms of a non-metal or metalloid to those atoms.", "Electrons between the atoms, as in an electride, count as an atom's unless the density has a maximum there.", "The values leave out spin–orbit coupling.", "The remaining notes are on the crystal's structure and ground state.", "One compound that might be among its lowest competing phases, EuCr₄Am₃O₁₂ (structure by analogy, space group Pm, with 20 atoms in its primitive cell), went uncalculated, so the energy above the hull may be too low.", "Nearly all the compounds of Am from which the hull is built are copies of like elements' compounds, so a missing competing phase is likelier than usual.", "r²SCAN puts Eu's filled 4f levels too high, which narrows the gap of a compound of divalent Eu or closes it, and its volume can be 5% too small.", "A partly filled 5f shell has several states in r²SCAN, and a calculation can end in one that is up to 0.1 eV per atom above the lowest, with another gap and another ranking of the magnetic orders. In our tests against measurement, r²SCAN bound trivalent americium too weakly, by about 0.8 eV for each Am atom, and tetravalent by 0.4. So it can make americium divalent where it really isn't.", "The ground state's moments on americium are the spins alone, without the orbital moments that spin–orbit coupling brings. In trivalent americium, the usual kind, the orbital moment cancels the spin, so americium may really have no moment.", "r²SCAN puts the filled 5f levels of americium too high and the empty ones too low, which can close a gap, and then makes its magnetic order unreliable.", "r²SCAN+U can choose the wrong magnetic order, or give one to a crystal that really has none."], "caution": "The crystal's structure or ground state is in some doubt; see the notes after the results.", "values": {"mean_charges_e": {"Eu": 1.81, "Cr": 1.9, "Am": 1.94, "Sn": 2.62, "O": -1.38}, "mean_basin_volumes_Å3": {"Eu": 16.9, "Cr": 7.1, "Am": 18.6, "Sn": 8.7, "O": 12.1}}, "structure": {"cell": {"a": 7.912}, "sites": [["Eu", "4a", 0, 0, 0], ["Cr", "4c", 0.25, 0.25, 0.25], ["Am", "4b", 0.5, 0.5, 0.5], ["Sn", "4d", 0.75, 0.75, 0.75], ["O", "24g", 0.0037, 0.25, 0.25]], "relaxed_in": "r²SCAN+U (U = 1 eV on Cr)", "starting_structure": "a guess, made by putting other elements into another crystal's structure, with its cell estimated from like compounds, by learned potentials and a fit to DFT's volumes"}, "ground_state": {"method": "r²SCAN+U", "program": "our DFT code", "energy_above_hull_meV_per_atom": 127, "magnetic_order": "ferrimagnetic"}, "notes_on_the_results": {"notes": ["The remaining notes are on the crystal's structure and ground state.", "A distortion to a lower symmetry strains the crystal by up to 0.3%, which is averaged out in the structure that is given.", "The crystal comes out as a metal with its U, which suits insulators: a U favours moments, and an order of charges or orbitals that would open a gap can be missed."]}, "run_times": {"this_property": ["Our DFT code, r²SCAN+U single point with Bader charges (10 atoms, 9×9×9 k-mesh, spin-polarised): 2.3 min on 4 vCPUs (Intel Xeon)."]}}